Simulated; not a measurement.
{"formula": "Ca2ZrSe4", "space_group": "Pbam", "property": "large polarons", "method": {"name": "r²SCAN+rVV10, by Fröhlich's model and Feynman's solution of it, from the band masses, the Born charges and the vibrations at Γ, with the response to a field in r²SCAN", "program": "dft", "known_error": "In our tests on six simple semiconductors and halides, the electrons' coupling lay within 20% of the value that follows from measurements in five (listed by Devreese, arXiv:cond-mat/0004497) and was half of it in CuCl (whose measured phonon we took from memory), and holes, edges of d or f bands and compounds of Pb, Bi or Po weren't tested."}, "notes": ["Spin–orbit coupling is left out. Where an edge is made of the levels of Se, other than s levels, it can change that carrier's mass severalfold, and the other values change with the mass.", "Masses are in electron masses, at the polar phonons' energy from each band edge, and α is the Fröhlich coupling. The model leaves out short-range forces, which can trap a carrier whatever its α.", "The remaining notes are on the crystal's structure and ground state.", "The gap in r²SCAN+rVV10 is typically 20 to 30% too narrow, by our tests."], "caution": "Some of these results are doubtful; see the notes after them.", "values": {"electron_frohlich_coupling": 2.53, "electron_polaron_binding_meV": 60, "electron_polaron_mass_m_e": 1.3, "hole_frohlich_coupling": 2.3, "hole_polaron_binding_meV": 53, "hole_polaron_mass_m_e": 1.1, "mean_longitudinal_polar_phonon_meV": 23}, "structure": {"cell": {"a": 7.302, "b": 12.232, "c": 4.029}, "sites": [["Ca", "4g", 0.0992, 0.3171, 0], ["Zr", "2b", 0, 0, 0.5], ["Se", "4g", 0.2413, 0.046, 0], ["Se", "4h", 0.118, 0.794, 0.5]], "relaxed_in": "r²SCAN+rVV10", "starting_structure": "a calculated one from the Alexandria database"}, "ground_state": {"method": "r²SCAN+rVV10", "program": "dft", "energy_above_hull_meV_per_atom": 53, "magnetic_order": "none"}, "notes_on_the_results": {"notes": ["ε∞ is 7.14 and ε₀ is 55.0, and 1/ε∞ − 1/ε₀, as a mean over directions, is 0.112. The longitudinal polar modes that screen most lie between 8 and 33 meV. One mean stands for them only roughly.", "Electrons, at Γ: the conductivity mass is 0.62, and α uses ⟨√m⟩² = 0.82. Summed over the polar modes, α is 2.53, and with a mean phonon of 23 meV the length √(ħ/2mω) is 14.2 Å. The polaron is bound by 59.7 meV, and its mass is 1.3. With the band's anisotropy, the coupling adds to the polaron's mass, to first order, as α = 3.67 would in a round band. By direction and band, the masses run from about 0.27 to 4.2 or more, so one mass stands for them only roughly.", "Holes, at Γ: the conductivity mass is 0.65, and α uses ⟨√m⟩² = 0.63. Summed over the polar modes, α is 2.30, and with a mean phonon of 22 meV the length √(ħ/2mω) is 16.3 Å. The polaron is bound by 53.4 meV, and its mass is 1.1. By direction and band, the masses run from about 0.36 to 1.2 or more, so one mass stands for them only roughly.", "Each band within 0.12 eV of an edge is calculated out to 0.4 Å⁻¹ from it, and interpolated smoothly between the calculated directions. The conductivity mass is from the carriers' mean squared speed in those bands, by Boltzmann's weights. Their kT is set to two fifths of the phonons' energy, so that a parabolic band's current would be carried at that energy.", "For the coupling and the range of masses, a band is taken as a parabola in each direction, which understates α and the polaron's mass where it flattens further out. Where it doesn't reach the phonons' energy, the parabola is fitted where it comes nearest to that, and is rough. In the coupling, a split-off band counts by its Boltzmann factor at 300 K, or is left out if it's over 0.04 eV away and flat in some direction. A polaron's mass is the conductivity mass times the factor that Feynman's whole solution gives for the ellipsoid that best fits its band.", "With so narrow a calculated gap, ε∞ and a light band's mass can be far off, and the polarons' values with them."]}, "run_times": {"this_property": ["r²SCAN+rVV10 finite-difference Γ-point phonons with their ground state, 2 runs (14 atoms): 2.7 min (72 k-points) and 6.7 min (240 k-points) on 16 vCPUs (Intel Xeon).", "r²SCAN DFPT permittivity and Born charges with their ground state (14 atoms, 72 k-points, further k-points of its own for the field's response): 98 s on 16 vCPUs (AMD EPYC).", "r²SCAN+rVV10 single point with band energies (14 atoms, 24 k-points, bands at 56 k-points): 18 s on 16 vCPUs (Intel Xeon).", "r²SCAN+rVV10 single point with band energies (14 atoms, 24 k-points, bands at 337 k-points): 60 s on 16 vCPUs (Intel Xeon).", "Together these used 3.3 vCPU-hours."]}}